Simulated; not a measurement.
{"formula": "Hf3Ir2In3", "space_group": "P-62m", "property": "orbital make-up of the electronic states", "method": {"name": "r²SCAN, with Löwdin's projections of the states", "program": "our DFT code", "known_error": "In our tests on 61 crystals, our DFT code and VASP agreed within 0.05 eV on a centre and 1 point on a share nine times in ten, but another choice of orbitals often changes a share by 10 to 60% of itself, and typically moves a centre by 0.1 eV, or by 0.3 for an early metal's d and 0.7 for a metal's p."}, "notes": ["Our DFT code projects the states on free atoms' orbitals, made orthogonal by Löwdin's method, and our own script averages over energy, so counts and shares are approximate.", "A shell's centre is the mean energy of the middle 80% of its filled states, over all its element's atoms, and its marks are the means around their 10% and 90% points. Its count includes its share of the bonds, so a formally empty shell has one too.", "Energies are from the Fermi level, and states are counted down to −12 eV, or −17 for Hf 5d, In 5s and In 5p. A shell may have gaps between its marks, so its centre is a mean and needn't be a level. Weight in a distant band can pull a mark far out, and the centre too.", "Densities of states are of both spins, and are converged to about 5%, except beside narrow peaks and in dips. Those at the Fermi level are averaged over about 0.1 eV, so beside a steep edge they take in its tail.", "The rest of the states lies in shells that aren't named, such as most elements' outer s, or in no orbital, as between the atoms. Most metals' empty p shells aren't projected on, so their neighbours' counts and shares take in part of that weight.", "These states are calculated without spin–orbit coupling, which would split Hf 5d, In 5p and Ir 5d."], "values": {"filled_shells": {"Hf 5d": {"electrons_per_atom": 3.0, "centre_eV": -2.99, "lower_mark_eV": -5.8, "upper_mark_eV": -0.7}, "Ir 5d": {"electrons_per_atom": 7.9, "centre_eV": -3.44, "lower_mark_eV": -4.9, "upper_mark_eV": -1.9}, "In 5s": {"electrons_per_atom": 1.0, "centre_eV": -6.42, "lower_mark_eV": -9.1, "upper_mark_eV": -2.3}, "In 5p": {"electrons_per_atom": 2.3, "centre_eV": -3.4, "lower_mark_eV": -7.3, "upper_mark_eV": -0.7}}, "states_at_the_fermi_level_per_eV_per_atom": 0.3, "mean_states_per_eV_per_atom_in_ranges_from_the_fermi_level": {"−1.5 to 0 eV": 0.47, "−0.3 to 0 eV": 0.26, "0 to 0.3 eV": 0.35, "0 to 1.5 eV": 0.5}, "shares_at_the_fermi_level_percent": {"Hf 5d": 40, "Ir 5d": 32, "In 5p": 18, "In 5s": 3, "the rest": 8}, "states_at_the_fermi_level_per_eV_per_atom_of_its_element": {"Hf 5d": 0.31, "Ir 5d": 0.38, "In 5s": 0.023, "In 5p": 0.14}}, "structure": {"cell": {"a": 7.505, "c": 3.231}, "sites": [["Hf", "3f", 0.421, 0, 0], ["Ir", "2d", "1/3", "2/3", 0.5], ["In", "3g", 0.769, 0, 0.5]], "relaxed_in": "r²SCAN", "starting_structure": "a calculated one from the Open Quantum Materials Database"}, "ground_state": {"method": "r²SCAN", "program": "our DFT code", "energy_above_hull_meV_per_atom": 0, "magnetic_order": "none"}, "notes_on_the_results": {"notes": ["Within 1.5 eV of the Fermi level the density of states, per eV and atom and averaged over about 0.1 eV, is highest (0.86) at +0.90 eV. It stays above half of that from +0.73 to +1.33 eV. Within 1.5 eV of the Fermi level it is lowest (0.25) at −0.20 eV."]}, "run_times": {"this_property": ["Our DFT code, r²SCAN single point with density of states (8 atoms, 396 k-points, 2,000-point k-mesh for the density of states): 96 s on 4 vCPUs (AMD EPYC)."]}}